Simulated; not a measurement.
{"formula": "Ca2MgP2", "space_group": "Cmc2_1", "property": "second-order optical susceptibility", "method": {"name": "r²SCAN perturbation theory to third order, for the electrons at low frequency with the ions held", "program": "The DFT code, with our own scripts for the figures over directions", "known_error": "In our tests on 17 crystals with gaps over 1.5 eV in r²SCAN, a main entry was typically 15% from the one measured with infrared light and at worst 3 times it, in NaNO₂, and small entries were far rougher."}, "notes": ["The response has local fields but no excitons, and keeps r²SCAN's own gap, which is about 1.8 eV on its k-mesh, though a mesh can miss the band edges.", "d is half of χ⁽²⁾, in Voigt's notation with x, y and z along a, b and c. Symmetry, and Kleinman's at low frequency, gives the entries that aren't listed, and all change sign in the inverted crystal.", "A powder's d is Kurtz and Perry's root mean square over orientations, which ignores phase matching. The largest d is a size, without its sign.", "The remaining notes are on the crystal's structure and ground state.", "The gap in r²SCAN is typically 20 to 30% too narrow, by our tests."], "structure": {"cell": {"a": 4.175, "b": 15.83, "c": 7.132}, "sites": [["Ca", "4a", 0, 0.0371, 0], ["Ca", "4a", 0, 0.2021, 0.3394], ["Mg", "4a", 0, 0.4029, 0.1541], ["P", "4a", 0, 0.1757, 0.7454], ["P", "4a", 0, 0.44, 0.7952]], "relaxed_in": "r²SCAN", "starting_structure": "a calculated one, made by putting other elements into a structure from the Materials Project or the Crystallography Open Database and relaxing it with the learned potential PET-OMat"}, "values": {"powder_d_pm_per_V": 5.43, "largest_d_with_pump_and_harmonic_polarised_alike_pm_per_V": 9.71, "light_polarised_for_that_d": "at θ = 53° from z and φ = 90° from x", "d_pm_per_V": {"d32": -8.1, "d31": 2.61, "d33": -1.76}, "refractive_indices_for_light_polarised": {"along a": 2.677, "along b": 2.663, "along c": 2.664}, "miller_ratio_pm_per_V": 0.024}, "ground_state": {"method": "r²SCAN", "program": "dft", "energy_above_hull_meV_per_atom": 0, "magnetic_order": "none"}, "notes_on_the_results": {"notes": ["Miller's ratio is the powder's d over the cube of the mean linear susceptibility. The run bounds its own numerical error at 0.01 pm/V in an entry of d."]}, "run_times": {"this_property": ["r²SCAN DFPT Raman tensors and χ⁽²⁾ with their ground state (10 atoms, 48 k-points, 162-point k-mesh for the density and further k-points of its own for the field's response): 2.6 min on 16 vCPUs (AMD EPYC)."]}}